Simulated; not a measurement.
{"formula": "CaCo6As4", "space_group": "P-6m2", "property": "plasma frequency and Fermi velocity", "method": {"name": "r²SCAN", "program": "The DFT code and BoltzTraP2 26.3.1", "known_error": "In our tests on 28 metals, its plasma frequencies missed the measured ones by 13% in the median and were mostly too high, most of all in the magnets Fe and FeSn, at 1.7 and 2.6 times the measured."}, "notes": ["BoltzTraP2 interpolated the bands from 350 irreducible k-points. The sums over the Fermi surface are at 300 K, without spin–orbit coupling, averaged over magnetic domains. The plasma frequency is Drude's, unscreened. All electrons are taken to have one mean free path λ, which isn't calculated. Correlations that make electrons heavier are left out.", "These are the figures of the magnetic order that is given, and can change much with that order.", "The remaining notes are on the crystal's structure and ground state.", "r²SCAN puts the magnetic metals Cr, Fe and Co too low in energy beside many of their compounds, so one that has been made can seem unstable, most of all where that element is among its competing phases.", "A non-collinear magnetic order, of which none was calculated, may be lower.", "r²SCAN can give a metal moments that are too large, or that the real one lacks, and can choose the wrong order."], "caution": "The crystal's structure or ground state is in some doubt; see the notes after the results.", "structure": {"cell": {"a": 6.801, "c": 3.649}, "sites": [["Ca", "1a", 0, 0, 0], ["Co", "3j", 0.537, 0.463, 0], ["Co", "3k", 0.2058, 0.7942, 0.5], ["As", "1c", "1/3", "2/3", 0], ["As", "3k", 0.8143, 0.1857, 0.5]], "relaxed_in": "r²SCAN", "starting_structure": "a calculated one from the Open Quantum Materials Database"}, "values": {"plasma_frequency_eV": 1.75, "rms_fermi_velocity_1e5_m_per_s": 1.75, "resistivity_times_mean_free_path_1e-16_ohm_m2": 33.4, "lowest_plasma_frequency_eV": 0.94, "highest_plasma_frequency_eV": 2.72, "resistivity_times_mean_free_path_along_best_axis_1e-16_ohm_m2": 15.6, "resistivity_times_mean_free_path_along_worst_axis_1e-16_ohm_m2": 77.8}, "ground_state": {"method": "r²SCAN", "program": "dft", "energy_above_hull_meV_per_atom": 57, "magnetic_order": "antiferromagnetic"}, "notes_on_the_results": {"notes": ["The plasma frequency is 0.94 eV in the ab plane and 2.72 along c, with a root mean square of 1.75. On their own k-mesh, these sums have 0.51 states per eV and atom at the Fermi level.", "The resistivity times λ is 77.8 × 10⁻¹⁶ Ω m² in the ab plane and 15.6 along c, with a harmonic mean of 33.4.", "The remaining notes are on the crystal's structure and ground state.", "In its magnetic order, a distortion shifts atoms by up to 0.01 Å, which is averaged out in the structure that is given."]}, "run_times": {"this_property": ["r²SCAN single point with band energies, 6 runs (22 atoms, 448 k-points, spin-polarised): from 94 s (bands at 60 k-points) to 4.3 min (bands at 320 k-points) on 16 vCPUs (AMD EPYC), summing to 18 min.", "BoltzTraP2, band interpolation and Boltzmann transport, 3 runs (22 atoms, 20 bands): from 4 s (60 irreducible k-points) to 6 s (350 irreducible k-points) on 4 vCPUs (AMD EPYC), summing to 14 s.", "Together these used 4.7 vCPU-hours."]}}